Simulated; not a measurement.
{"formula": "KSr2Cd2Sb3", "space_group": "Pnma", "property": "spin–orbit splittings at the band edges", "method": {"name": "r²SCAN with spin–orbit coupling", "program": "dft", "known_error": "In our tests on 11 semiconductors with no atom heavier than tellurium, r²SCAN's split-off energies were typically 5% under the measured ones (in Carrier and Wei, arXiv:cond-mat/0403409), while its gaps are usually too narrow, and its spin splittings have had only one test against measurement (Sakano et al., arXiv:1205.3005)."}, "notes": ["The bands, and so the gap, were made self-consistent with spin–orbit coupling, with no atom moved.", "The crystal has an inversion, which with time reversal keeps every level twofold, so no band's spins are split.", "The remaining notes are on the crystal's structure and ground state.", "The ground state's band edges weren't searched for again with spin–orbit coupling, so its gap with that may be too wide. The ground state's two gaps alone don't show whether spin–orbit coupling has inverted the bands.", "With spin–orbit coupling a gap in r²SCAN+rVV10 is usually too narrow, unless the bands are inverted, so it needn't be nearer the real one than the gap without."], "caution": "Some of these results are doubtful; see the notes after them.", "structure": {"cell": {"a": 12.703, "b": 4.841, "c": 16.355}, "sites": [["K", "4c", 0.0923, 0.25, 0.0481], ["Sr", "4c", 0.1344, 0.25, 0.7823], ["Sr", "4c", 0.399, 0.25, 0.9251], ["Cd", "4c", 0.1308, 0.25, 0.2821], ["Cd", "4c", 0.1994, 0.25, 0.5779], ["Sb", "4c", 0.29, 0.25, 0.416], ["Sb", "4c", 0.3758, 0.25, 0.6928], ["Sb", "4c", 0.4202, 0.25, 0.1287]], "relaxed_in": "r²SCAN+rVV10", "starting_structure": "a calculated one from the Materials Project"}, "values": {"r²SCAN_gap_without_the_coupling_eV": 0.47, "r²SCAN_gap_with_the_coupling_eV": 0.29, "valence_top_at": "Γ", "conduction_bottom_at": "Γ", "valence_spin_splitting_meV": 0, "valence_spin_splitting_coefficient_α_eV_Å": 0, "conduction_spin_splitting_meV": 0, "conduction_spin_splitting_coefficient_α_eV_Å": 0}, "ground_state": {"method": "r²SCAN+rVV10", "program": "dft", "energy_above_hull_meV_per_atom": 0, "magnetic_order": "none"}, "notes_on_the_results": {"notes": ["In so narrow a gap the coupling may have inverted the bands, which this calculation doesn't check.", "Without the coupling, the valence edge at Γ has three levels within 132 meV. With it, the second pair of levels there lies 81 meV lower than the first, and the third 316 meV lower. The closest fit to one threefold level has a split-off energy of 256 meV. That doesn't count as a value, since without the coupling another level lies only 94 meV beyond them, and may be among those pairs.", "Without the coupling, the conduction edge isn't a threefold level that lies clear of the other bands, so it gets no split-off energy.", "The remaining notes are on the crystal's structure and ground state.", "In r²SCAN+rVV10, a gap as narrow as this crystal's is often half the real one, or less."]}, "run_times": {"this_property": ["r²SCAN single point (32 atoms, 12 k-points): 30 s on 4 vCPUs (AMD EPYC).", "r²SCAN single point (32 atoms, 48 k-points): 22 s on 16 vCPUs (AMD EPYC).", "r²SCAN single point with band energies, 2 runs (32 atoms, 24 k-points): 16 s (bands at 4 k-points) and 51 s (bands at 66 k-points) on 16 vCPUs (AMD EPYC).", "r²SCAN+SOC single point with band energies (32 atoms, 20 k-points, with a search for the band edges over many further k-points): 53 s on 16 vCPUs (AMD EPYC).", "Together these used 40 vCPU-minutes."]}}